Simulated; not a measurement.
{"formula": "Li2SrZnF6", "space_group": "R3", "property": "effective masses", "method": {"name": "r²SCAN without spin–orbit coupling or phonons, as the bare bands' conductivity masses, averaged over each edge's carriers at 300 K", "program": "The DFT code and BoltzTraP2 26.3.1", "known_error": "We have no test on bands as narrow as its holes', whose masses depend strongly on the functional, and whose real carriers often hop as small polarons, while in our tests the electrons' masses of 12 semiconductors were 8% off HSE06's."}, "notes": ["A carrier's mass is the harmonic mean over directions.", "The distance to the next band is the least at one k-point, among the states within 0.1 eV of the edge.", "Coordinates of k are in the reciprocal axes of the conventional cell.", "The remaining notes are on the crystal's structure and ground state.", "The gap of a halide in r²SCAN is typically 25 to 35% too narrow, by our tests."], "values": {"electron_mass_mₑ": 0.62, "electron_masses_by_direction_mₑ": {"in the ab plane": 0.63, "along c": 0.6}, "electron_density_of_states_mass_mₑ": 0.61, "effective_density_of_conduction_states_at_300_K_per_cm3": 1.2e+19, "conduction_bottom_at": "Γ", "distance_to_the_next_conduction_band_eV": 3.57, "hole_mass_mₑ": 22, "hole_masses_by_direction_mₑ": {"in the ab plane": 24, "along c": 18}, "hole_density_of_states_mass_mₑ": 21, "effective_density_of_valence_states_at_300_K_per_cm3": 2.5e+21, "valence_top_at": "near k = (0, 0, 0.61)", "distance_to_the_next_valence_band_eV": 0.0}, "structure": {"cell": {"a": 5.29, "c": 13.997}, "sites": [["Li", "3a", 0, 0, 0], ["Li", "3a", 0, 0, 0.4933], ["Sr", "3a", 0, 0, 0.2269], ["Zn", "3a", 0, 0, 0.7018], ["F", "9b", 0.0011, 0.3525, 0.7582], ["F", "9b", 0.0152, 0.5717, 0.2645]], "relaxed_in": "r²SCAN", "starting_structure": "a calculated one from the Alexandria database"}, "ground_state": {"method": "r²SCAN", "program": "dft", "energy_above_hull_meV_per_atom": 61, "magnetic_order": "none"}, "run_times": {"this_property": ["r²SCAN single point with band energies, 3 runs (10 atoms, 98 k-points): from 9 s (bands at 1 k-point) to 22 s (bands at 94 k-points) on 4 vCPUs (Intel Xeon), summing to 50 s.", "r²SCAN single point with band energies, 3 runs (10 atoms, 98 k-points): from 8 s (bands at 194 k-points) to 19 s (bands at 320 k-points) on 16 vCPUs (Intel Xeon), summing to 42 s.", "BoltzTraP2, band interpolation and Boltzmann transport (10 atoms, 3 bands, 334 irreducible k-points): 6 s on 4 vCPUs (Intel Xeon).", "Together these used 15 vCPU-minutes."]}}